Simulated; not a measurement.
{"material": "amorphous SiO₂/largely crystalline HfO₂ with an oxide layer of 50% Al and 50% Zr", "family": "dipole layers between amorphous silica and largely crystalline hafnia", "design": {"dopant": "Al", "codopant": "Zr", "share": 50}, "added_cations_1e14_per_cm2": {"Al": 3.63, "Zr": 3.63}, "method": "Learned potentials made this structure. NEP89 quenched the two films, and PET-MAD relaxed them, and then, with every mass set to 25 u, melted the middle of the stack at 5000 K, held it at 3200 K for 4.5 ps, cooled it to 1400 K in 9 ps and then to 100 K, and relaxed it. r²SCAN at 500 eV (PAW, Γ point, dipole correction) then relaxed it for up to 12 steps, towards 0.12 eV/Å. Atoms tagged 0 stayed where the potentials put them, and those tagged 2 moved as one body. The undoped stacks' and crystalline oxides' values were calculated beforehand in the DFT code, with the same PAW files. A threshold shift is the vacuum step of a blank, which is the same stack with a layer of HfO₂, less this stack's.", "check_against_measurements": "This method missed its check: for six elements, differences between mean shifts were 0.32 V off, where 0.25 was allowed and predicting no change gives 0.44. That supports a large change's direction, and not its size. The other quantities are unchecked. Measured with Al alone, in other stacks: +40 mV for each 10¹⁴/cm² (Suarez-Segovia et al., IEEE Electron Device Letters), and +0.12 V for 0.56 nm of its oxide (Zheng et al., IEEE Transactions on Electron Devices, 2022). No measured shift was compared for Zr.", "limits": "There is no silicon channel, gate metal or fixed charge, and the layer was put at the interface by hand. The potentials have no explicit long-range electrostatics. PET-MAD's energies favour large dipoles more than r²SCAN's do, so it probably exaggerates differences between layers. The slab's free faces can set its gap. The melt's height is fixed by an assumed volume for each oxide, which the added thickness mostly repeats.", "note": "This is one small glass. Its step scatters from glass to glass by 0.6 to 1.2 V, depending on the layer, so only the mean of many is a prediction. A state's shares are as the DFT code divides it among the atoms, and another division would give other shares.", "zero_of_the_shifts": "The blank only adds HfO₂ to HfO₂, which should shift nothing, yet its vacuum step lies 0.26 ± 0.05 V from that of the stack with no layer, for an unknown cause. So the zero of these shifts is unsure by about that much, and those from the blank were mostly more negative than the measured ones.", "threshold_shift_of_all_cells_V": {"mean": 0.092, "standard_error": 0.076, "cells": 128, "mean_from_the_stack_with_no_layer": 0.357}, "r2SCAN": {"vacuum_step_hafnia_less_silica_eV": -0.94, "slab_gap_eV": 4.359, "highest_filled_state_shares": {"Si": 0.0, "O": 0.95, "Hf": 0.05, "Al": 0.0, "Zr": 0.0}, "lowest_empty_state_shares": {"Si": 0.0, "O": 0.37, "Hf": 0.52, "Al": 0.0, "Zr": 0.11}, "threshold_shift_V": -0.977, "largest_force_left_eV_per_angstrom": 0.063, "dopants": {"Al": {"effective_coordination_number": 4.11, "oxygen_bond_angstrom": 1.778, "share_of_its_oxygens_on_Si": 0.33, "share_of_its_oxygens_on_Hf": 0.47}, "Zr": {"effective_coordination_number": 4.92, "oxygen_bond_angstrom": 2.077, "share_of_its_oxygens_on_Si": 0.0, "share_of_its_oxygens_on_Hf": 0.72}}, "Si_O_Si_bridges": 46, "oxygens_on_one_Si": 4, "O_O_bonds": 0}, "structure_from_the_learned_potentials": {"cell_angstrom": [10.5, 10.5, 29.0], "elements": "Si Si O O Si O Si O O O O O Si O O O Si O O O O Si O O Si O O O O O Si O O O O O O Si O O Si O O O Si O O O O O O Si O Si O O O Si O Si Si O Si Si Si Si Si O Si O Si O O O O Hf O Hf O O Hf O O Hf Hf Hf O Hf Hf O Hf O O O O O O O O Hf Hf O O O Hf Hf O Hf O O O O O Hf O O Hf Hf O O O Hf O O O O O Hf O O O Hf Hf O O O O Hf Hf Hf O O O O O O Al O O O O Zr Zr Al O O Zr Zr Al O O Al O O O O", "tags": "1110110010101001010011110011100110001110111001110010000001111010000001102221222211111211211112222121222122122211211222111121112111222122112121211111111111111111111111", "positions_angstrom": [[9.947, 7.669, 11.54], [9.968, 4.67, 11.454], [9.558, 7.723, 9.983], [8.092, 8.083, 7.821], [0.115, 2.52, 9.136], [8.593, 7.72, 12.424], [3.524, 4.917, 7.846], [3.116, 3.634, 6.902], [1.696, 9.85, 10.043], [4.098, 6.416, 5.355], [4.297, 3.334, 11.52], [0.769, 2.7, 5.926], [0.529, 0.03, 10.917], [2.774, 8.664, 6.325], [2.64, 6.227, 7.488], [7.67, 1.58, 9.778], [5.498, 5.743, 5.987], [0.07, 3.741, 10.25], [1.29, 6.825, 5.399], [4.812, 10.078, 5.919], [4.045, 9.047, 11.005], [4.388, 4.746, 10.694], [3.689, 7.818, 13.549], [3.48, 0.975, 10.762], [6.309, 0.128, 6.113], [5.06, 5.32, 7.493], [6.037, 8.418, 12.66], [3.928, 5.97, 11.572], [3.422, 4.583, 9.402], [6.863, 2.955, 7.556], [2.055, 2.389, 6.882], [5.197, 2.077, 9.315], [2.403, 5.313, 14.058], [10.346, 6.828, 7.74], [1.585, 2.335, 8.44], [8.13, 5.674, 8.834], [0.722, 1.1, 12.141], [7.489, 0.89, 11.236], [5.972, 1.277, 11.736], [6.619, 6.899, 5.931], [10.041, 1.925, 12.878], [10.283, 1.046, 9.824], [6.912, 7.155, 10.566], [3.594, 10.123, 8.354], [2.75, 7.057, 6.094], [8.368, 4.914, 11.282], [5.948, 4.778, 10.197], [7.588, 9.778, 11.08], [6.418, 1.572, 5.354], [9.166, 7.465, 5.499], [8.606, 1.481, 12.245], [3.431, 10.082, 6.747], [10.021, 4.987, 5.988], [7.791, 7.989, 6.214], [2.642, 0.963, 6.384], [6.151, 4.342, 5.38], [6.517, 0.387, 7.698], [4.494, 8.872, 12.57], [0.061, 9.169, 11.739], [3.273, 10.082, 9.962], [4.746, 1.947, 10.864], [9.66, 3.036, 7.909], [7.303, 5.603, 10.243], [9.029, 7.041, 8.66], [10.364, 6.546, 6.129], [6.956, 3.012, 5.923], [6.589, 1.735, 8.583], [8.534, 3.008, 5.526], [9.867, 3.431, 6.334], [10.208, 3.664, 12.769], [7.278, 8.284, 11.668], [7.341, 9.453, 5.66], [5.897, 7.411, 23.64], [8.289, 9.16, 21.633], [3.089, 0.41, 23.588], [5.1, 3.916, 18.052], [5.568, 2.161, 21.829], [9.706, 0.407, 22.118], [5.896, 0.411, 23.64], [3.039, 9.162, 21.631], [10.392, 0.602, 18.14], [4.195, 7.466, 20.018], [6.565, 9.568, 18.32], [2.684, 1.916, 19.645], [1.851, 5.544, 15.871], [7.04, 9.16, 23.218], [1.56, 5.087, 18.089], [10.387, 3.901, 18.165], [4.455, 7.411, 22.114], [9.234, 2.19, 17.436], [2.732, 9.0, 19.587], [3.071, 1.94, 14.328], [8.348, 7.591, 15.144], [5.568, 5.66, 21.828], [3.039, 2.162, 21.631], [0.647, 0.407, 23.644], [3.039, 5.664, 21.631], [4.232, 0.425, 19.886], [8.337, 3.912, 23.592], [8.088, 5.77, 19.495], [1.792, 5.658, 23.218], [5.896, 3.912, 23.642], [0.317, 9.159, 21.83], [7.373, 7.034, 17.526], [7.042, 5.66, 23.219], [1.792, 2.158, 23.218], [3.705, 4.025, 16.221], [7.041, 2.16, 23.219], [0.647, 3.909, 23.646], [3.087, 3.91, 23.587], [9.408, 7.408, 19.954], [1.615, 0.116, 19.39], [8.288, 2.162, 21.634], [5.53, 7.564, 18.34], [5.768, 2.42, 14.771], [3.088, 7.411, 23.59], [9.704, 7.408, 22.119], [4.456, 3.912, 22.114], [0.952, 2.383, 18.871], [9.571, 4.248, 19.943], [7.42, 0.339, 15.669], [2.848, 5.84, 19.475], [0.316, 5.658, 21.832], [10.127, 1.946, 14.456], [8.99, 5.231, 17.658], [3.934, 9.038, 17.91], [0.316, 2.159, 21.834], [5.059, 0.419, 17.972], [3.745, 3.849, 19.803], [4.337, 5.898, 18.062], [0.648, 7.408, 23.643], [1.793, 9.157, 23.218], [9.704, 3.908, 22.119], [9.176, 9.461, 17.646], [8.338, 7.411, 23.593], [8.338, 0.409, 23.591], [8.437, 3.839, 15.1], [8.306, 8.994, 19.541], [4.456, 0.412, 22.116], [3.833, 8.764, 15.561], [5.567, 9.161, 21.828], [9.438, 0.167, 19.946], [8.288, 5.662, 21.634], [6.22, 2.066, 17.73], [6.379, 4.406, 16.422], [0.918, 3.507, 16.102], [10.177, 3.76, 14.77], [0.125, 6.164, 11.729], [4.371, 10.114, 13.617], [10.336, 5.532, 15.261], [1.283, 0.55, 16.69], [7.533, 2.273, 16.13], [2.389, 2.091, 16.11], [5.145, 4.089, 15.118], [1.658, 7.434, 19.449], [2.515, 7.42, 16.071], [8.184, 5.775, 15.92], [7.642, 8.952, 16.312], [3.796, 6.008, 13.297], [6.824, 7.466, 19.894], [3.652, 2.052, 17.896], [4.604, 1.146, 14.448], [5.587, 8.19, 16.117], [6.506, 4.613, 19.218], [4.291, 0.305, 16.051], [5.228, 5.36, 14.005]]}, "structure_after_r2SCAN": {"cell_angstrom": [10.5, 10.5, 29.0], "elements": "Si Si O O Si O Si O O O O O Si O O O Si O O O O Si O O Si O O O O O Si O O O O O O Si O O Si O O O Si O O O O O O Si O Si O O O Si O Si Si O Si Si Si Si Si O Si O Si O O O O Hf O Hf O O Hf O O Hf Hf Hf O Hf Hf O Hf O O O O O O O O Hf Hf O O O Hf Hf O Hf O O O O O Hf O O Hf Hf O O O Hf O O O O O Hf O O O Hf Hf O O O O Hf Hf Hf O O O O O O Al O O O O Zr Zr Al O O Zr Zr Al O O Al O O O O", "tags": "1110110010101001010011110011100110001110111001110010000001111010000001102221222211111211211112222121222122122211211222111121112111222122112121211111111111111111111111", "positions_angstrom": [[9.882, 7.678, 11.549], [9.906, 4.668, 11.45], [9.515, 7.736, 9.988], [8.092, 8.083, 7.821], [0.113, 2.526, 9.137], [8.523, 7.735, 12.429], [3.524, 4.917, 7.846], [3.116, 3.634, 6.902], [1.656, 9.857, 10.04], [4.098, 6.416, 5.355], [4.265, 3.325, 11.51], [0.769, 2.7, 5.926], [0.487, 0.035, 10.914], [2.774, 8.664, 6.325], [2.64, 6.227, 7.488], [7.661, 1.564, 9.774], [5.498, 5.743, 5.987], [0.041, 3.743, 10.257], [1.29, 6.825, 5.399], [4.812, 10.078, 5.919], [3.998, 9.04, 10.976], [4.346, 4.743, 10.7], [3.5, 7.854, 13.495], [3.441, 0.985, 10.733], [6.309, 0.128, 6.113], [5.06, 5.32, 7.493], [5.929, 8.42, 12.675], [3.838, 5.951, 11.575], [3.397, 4.58, 9.396], [6.863, 2.955, 7.556], [2.055, 2.389, 6.882], [5.185, 2.081, 9.294], [2.13, 5.386, 14.003], [10.346, 6.828, 7.74], [1.585, 2.335, 8.44], [8.13, 5.674, 8.834], [0.666, 1.106, 12.139], [7.436, 0.866, 11.224], [5.93, 1.275, 11.704], [6.619, 6.899, 5.931], [9.973, 1.918, 12.868], [10.265, 1.054, 9.81], [6.852, 7.152, 10.577], [3.594, 10.123, 8.354], [2.75, 7.057, 6.094], [8.307, 4.911, 11.27], [5.901, 4.79, 10.193], [7.503, 9.756, 11.073], [6.418, 1.572, 5.354], [9.166, 7.465, 5.499], [8.556, 1.434, 12.23], [3.431, 10.082, 6.747], [10.021, 4.987, 5.988], [7.791, 7.989, 6.214], [2.642, 0.963, 6.384], [6.151, 4.342, 5.38], [6.517, 0.387, 7.698], [4.386, 8.888, 12.562], [0.016, 9.174, 11.74], [3.234, 10.085, 9.95], [4.715, 1.945, 10.836], [9.66, 3.036, 7.909], [7.261, 5.611, 10.225], [9.029, 7.041, 8.66], [10.364, 6.546, 6.129], [6.956, 3.012, 5.923], [6.589, 1.735, 8.583], [8.534, 3.008, 5.526], [9.867, 3.431, 6.334], [10.064, 3.652, 12.762], [7.187, 8.279, 11.69], [7.341, 9.453, 5.66], [5.354, 7.44, 23.61], [7.746, 9.189, 21.603], [2.547, 0.44, 23.558], [4.649, 3.908, 18.056], [5.025, 2.19, 21.799], [9.163, 0.436, 22.088], [5.354, 0.44, 23.611], [2.497, 9.191, 21.601], [9.907, 0.619, 18.148], [3.702, 7.497, 19.975], [6.085, 9.588, 18.279], [2.186, 1.928, 19.615], [1.486, 5.539, 15.799], [6.498, 9.189, 23.188], [1.123, 5.109, 18.053], [9.947, 3.938, 18.143], [3.912, 7.44, 22.084], [8.786, 2.218, 17.402], [2.238, 9.014, 19.545], [2.624, 1.892, 14.279], [7.901, 7.589, 15.117], [5.025, 5.689, 21.798], [2.496, 2.191, 21.601], [0.105, 0.437, 23.614], [2.496, 5.693, 21.602], [3.723, 0.433, 19.856], [7.795, 3.941, 23.562], [7.622, 5.797, 19.446], [1.25, 5.687, 23.189], [5.354, 3.941, 23.612], [-0.225, 9.188, 21.801], [6.898, 7.02, 17.472], [6.499, 5.689, 23.189], [1.25, 2.188, 23.189], [3.282, 4.018, 16.177], [6.499, 2.189, 23.189], [0.104, 3.938, 23.617], [2.545, 3.94, 23.557], [8.901, 7.449, 19.922], [1.108, 0.127, 19.382], [7.746, 2.191, 21.604], [5.052, 7.572, 18.296], [5.334, 2.438, 14.749], [2.546, 7.44, 23.56], [9.162, 7.438, 22.089], [3.913, 3.941, 22.084], [0.438, 2.404, 18.904], [9.096, 4.295, 19.903], [6.988, 0.361, 15.651], [2.386, 5.86, 19.439], [-0.226, 5.688, 21.802], [9.991, 1.94, 14.446], [8.543, 5.246, 17.606], [3.452, 9.057, 17.859], [-0.226, 2.188, 21.804], [4.56, 0.423, 17.952], [3.278, 3.862, 19.782], [3.886, 5.894, 18.025], [0.106, 7.438, 23.614], [1.251, 9.186, 23.188], [9.162, 3.937, 22.09], [8.706, 9.471, 17.64], [7.795, 7.44, 23.563], [7.795, 0.438, 23.561], [8.054, 3.777, 15.054], [7.795, 9.032, 19.522], [3.914, 0.441, 22.086], [3.423, 8.782, 15.506], [5.024, 9.191, 21.798], [8.912, 0.213, 19.921], [7.746, 5.692, 21.604], [5.737, 2.054, 17.734], [5.977, 4.357, 16.429], [0.518, 3.538, 16.119], [9.8, 3.742, 14.766], [0.052, 6.165, 11.728], [4.191, 10.159, 13.548], [9.95, 5.522, 15.192], [0.819, 0.545, 16.712], [7.078, 2.287, 16.152], [1.914, 2.05, 16.058], [4.742, 4.093, 15.123], [1.182, 7.446, 19.393], [2.128, 7.422, 15.999], [7.751, 5.757, 15.862], [7.204, 8.961, 16.289], [3.57, 6.042, 13.284], [6.33, 7.48, 19.84], [3.149, 2.05, 17.865], [4.188, 1.165, 14.427], [5.152, 8.23, 16.095], [6.043, 4.623, 19.203], [3.823, 0.32, 16.008], [4.956, 5.414, 14.088]]}, "run_times": ["melt and quench of 2 cells with the learned potential PET-MAD, 64 runs (166 atoms): 2,160 to 4,729 s each on 4 vCPUs (Intel Xeon).", "r²SCAN relaxation, 128 runs (166 atoms): 83 to 837 s each on 16 vCPUs (AMD EPYC, Intel Xeon).", "HSE06 single point, 4 runs (166 atoms): 379 to 714 s each on 16 vCPUs (AMD EPYC, Intel Xeon)."]}